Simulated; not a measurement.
{"formula": "Bi2Se3", "space_group": "R-3m", "property": "self-trapping of a carrier as a small polaron", "of": {"carrier": "hole"}, "method": {"name": "r²SCAN+rVV10 supercell at one k-point, searched from several distortions in PBEsol, with the carrier's self-interaction avoided by taking its energy from an orbital of the distorted, neutral cell and its forces from a run with a twentieth of it", "program": "VASP 6.6.1, with our DFT code for the permittivities", "known_error": "In 34 cases in oxides and halides, of which only three were free holes, it agreed with measurement on whether a carrier traps itself."}, "notes": ["A starting distortion around a single atom was calculated for Se and Bi.", "The values leave out spin–orbit coupling.", "The remaining notes are on the crystal's structure and ground state.", "Without spin–orbit coupling, the gap in r²SCAN+rVV10 of a compound of Pb, Bi or Po can be far wider than the real one, as it is in PbTe and Bi₂Te₃.", "With spin–orbit coupling a gap in r²SCAN+rVV10 is usually too narrow, so it needn't be nearer the real one than the gap without."], "structure": {"cell": {"a": 4.144, "c": 29.345}, "sites": [["Bi", "6c", 0, 0, 0.3992], ["Se", "3a", 0, 0, 0], ["Se", "6c", 0, 0, 0.2145]], "relaxed_in": "r²SCAN+rVV10", "starting_structure": "a measured one from the Crystallography Open Database"}, "values": {"trapping_energy_eV": 0.0}, "ground_state": {"method": "r²SCAN+rVV10", "program": "our DFT code", "energy_above_hull_meV_per_atom": 0, "magnetic_order": "none"}, "notes_on_the_results": {"notes": ["The supercell has 50 atoms, and its images lie 11.0 Å apart. In that cell, at one mean-value k-point, away from Γ, VASP relaxed five starting distortions with PBEsol, in which none bound the hole, and then the likeliest of them with r²SCAN+rVV10. In r²SCAN+rVV10, at that k-point, the undistorted cell's highest filled orbital is 76% on Se and 24% on Bi, counting only what lies within spheres about the atoms.", "No self-trapped hole was found. From the likeliest starting structure it spread too far to count as localised in both functionals, even when the forces that it exerts on the atoms were artificially increased. So the trapping energy is given as 0. A large polaron, wider than the cell, isn't ruled out."]}, "run_times": {"this_property": ["Our DFT code, r²SCAN single point, 2 runs (5 atoms): 5 s (100 k-points) and 8 s (338 k-points) on 4 vCPUs (AMD EPYC).", "Our DFT code, r²SCAN single point with band energies, 2 runs (5 atoms, 200 k-points): 8 s (bands at 7 k-points) and 13 s (bands at 104 k-points) on 4 vCPUs (AMD EPYC).", "Our DFT code, r²SCAN DFPT Γ-point phonons, permittivity and Born charges with their ground state (5 atoms, 338 k-points, further k-points of its own for the field's response): 59 s on 16 vCPUs (AMD EPYC).", "pydefect, finite-size charge corrections: 3 s on 4 vCPUs (Intel Xeon)."]}}